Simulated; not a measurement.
{"formula": "In2Se3", "space_group": "P6_1", "property": "effective masses", "method": {"name": "r²SCAN+rVV10 without spin–orbit coupling or phonons, as the bare bands' conductivity masses, averaged over each edge's carriers at 300 K", "program": "The DFT code and BoltzTraP2 26.3.1", "known_error": "In our tests against HSE06 with spin–orbit coupling, r²SCAN's mean masses were 8% off for the electrons of 12 semiconductors and 13% off for the holes of nine, which were mostly too light."}, "notes": ["A carrier's mass is the harmonic mean over directions.", "The distance to the next band is the least at one k-point, among the states within 0.1 eV of the edge.", "Spin–orbit coupling on its heavy atoms can change the masses markedly.", "The remaining notes are on the crystal's structure and ground state.", "The gap in r²SCAN+rVV10 is typically 20 to 30% too narrow, by our tests."], "structure": {"cell": {"a": 7.192, "c": 19.346}, "sites": [["In", "6a", 0.0096, 0.3109, 0], ["In", "6a", 0.0167, 0.6717, 0.1389], ["Se", "6a", 0.0305, 0.6643, 0.3514], ["Se", "6a", 0.0418, 0.6946, 0.0029], ["Se", "6a", 0.0748, 0.346, 0.1462]], "relaxed_in": "r²SCAN+rVV10", "starting_structure": "a measured one from the Crystallography Open Database"}, "values": {"electron_mass_mₑ": 0.16, "electron_masses_by_direction_mₑ": {"in the ab plane": 0.15, "along c": 0.18}, "electron_density_of_states_mass_mₑ": 0.15, "effective_density_of_conduction_states_at_300_K_per_cm3": 1.5e+18, "conduction_bottom_at": "Γ", "distance_to_the_next_conduction_band_eV": 0.51, "hole_mass_mₑ": 2.1, "hole_masses_by_direction_mₑ": {"in the ab plane": 2.5, "along c": 1.6}, "hole_density_of_states_mass_mₑ": 2.1, "effective_density_of_valence_states_at_300_K_per_cm3": 7.7e+19, "valence_top_at": "Γ", "distance_to_the_next_valence_band_eV": 0.0}, "measured": ["Measured on In2Se3 (phase not stated): electron mass 0.24 m_e."], "ground_state": {"method": "r²SCAN+rVV10", "program": "dft", "energy_above_hull_meV_per_atom": 0, "magnetic_order": "none"}, "run_times": {"this_property": ["r²SCAN+rVV10 single point with band energies, 6 runs (30 atoms, 32 k-points): from 17 s (bands at 6 k-points) to 7.5 min (bands at 320 k-points) on 16 vCPUs, summing to 14 min.", "BoltzTraP2, band interpolation and Boltzmann transport (30 atoms, 11 bands, 143 irreducible k-points): 12 s on 4 vCPUs (Intel Xeon).", "Together these used 3.8 vCPU-hours."]}}